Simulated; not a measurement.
{"formula": "Ti6MnCo5", "space_group": "Immm", "property": "magnetocrystalline anisotropy and orbital moments", "method": {"name": "r²SCAN with spin–orbit coupling, in the projected form, by second variation, summed by tetrahedra", "program": "dft", "known_error": "On 20 ferromagnetic metals in our tests, given their measured structures and orders, it had the measured easy direction for 16 and the anisotropy constant within a factor of two for 10, but another order can reverse its sign. r²SCAN has no unique form for spins that can tilt. On 60 random magnets with small cells, in the DFT code but with smearing, older PAW data and coarser k-meshes, the spin–orbit part in its multicollinear form, which we trust less, differed from the projected form's by a median of 21%, and had the other sign for 6. In the projected form, second variation came within 10% of self-consistent runs for 56 of the 58 of those that had both."}, "notes": ["The anisotropy is for 0 K, and includes the dipolar energy. We haven't tested the orbital moments against measurements.", "An element's sites are numbered as they come in the structure.", "The remaining notes are on the crystal's structure and ground state.", "r²SCAN puts the magnetic metals Cr, Fe and Co too low in energy beside many of their compounds, so one that has been made can seem unstable, most of all where that element is among its competing phases.", "r²SCAN can give a metal moments that are too large, or that the real one lacks, and can choose the wrong order."], "caution": "Some of these results are doubtful; see the notes after them.", "structure": {"cell": {"a": 4.22, "b": 5.951, "c": 12.651}, "sites": [["Ti", "4g", 0, 0.2462, 0], ["Ti", "8l", 0, 0.2522, 0.335], ["Mn", "2b", 0, 0.5, 0.5], ["Co", "2c", 0.5, 0.5, 0], ["Co", "4i", 0, 0, 0.1668], ["Co", "4j", 0.5, 0, 0.3329]], "relaxed_in": "r²SCAN", "starting_structure": "a calculated one from the Alexandria database"}, "values": {"anisotropy_constant_MJ_per_m3": 0.0046, "anisotropy_energy_meV_per_magnetic_atom": 0.0008, "easy_axis": "c", "hard_axis": "b", "direction_is_clear_of_the_k_point_error": false, "spin_magnetisation_T": 0.28, "orbital_moments_μB": {"spins along c": {"Ti1": -0.009, "Ti2": -0.013, "Co1": 0.042, "Co2": 0.042, "Co3": 0.041}, "spins along a": {"Ti1": -0.013, "Ti2": -0.01, "Co1": 0.042, "Co2": 0.042, "Co3": 0.041}}}, "ground_state": {"method": "r²SCAN", "program": "dft", "energy_above_hull_meV_per_atom": 1, "magnetic_order": "ferromagnetic"}, "notes_on_the_results": {"notes": ["Spin–orbit coupling is added to the collinear state by second variation. In r²SCAN the spin moments within atomic spheres are Ti1 −0.31, Ti2 −0.32, Mn 0.57, Co1 1.32, Co2 1.34, Co3 1.35 μB. The magnetic atoms are taken to be those of Mn, Co1, Co2 and Co3.", "The easiest direction comes out as c. Spins along a cost 0.0008 meV per magnetic atom more, and along b, the hardest, 0.0036. The barrier between the first two is K = 0.0046 MJ/m³, to within about 0.0036 from the k-points and how they are summed. K is too near its error, so which direction is easier isn't settled.", "In meV per magnetic atom, the energy along a less that along c is made of +0.0009 from spin–orbit coupling in second variation with smearing, +0.0000 from removing the smearing and −0.0001 from the dipolar fields between the atoms (without a sample's shape). Half the change in each element's spin–orbit energy is Ti −0.0004, Mn +0.0006, Co +0.0006. That splits what two elements cause together equally between them, and would add up to the first part if second order were exact.", "Orbital moments are means over a site's atoms, projected on orthogonalised (Löwdin) atomic orbitals, in second variation, and positive where parallel to the atom's spin.", "The anisotropy field 2|K|/M would be 0.042 T and the hardness 0.28, but no field, magnetic hardness or energy product is given as a value, since K's sign isn't settled.", "The dipolar part is summed over the spin density of the run without spin–orbit coupling. It leaves out each atom's field on itself, taking an atom to be all the points that lie nearest to it.", "In its projected form, r²SCAN sees the spin density only along the direction that is being tested, so a tilt of the spins away from that direction has no exchange field.", "The finest k-mesh has 1,944 points. The directions' energies are summed on it by tetrahedra, which have no smearing but converge more slowly with the k-mesh. The density, the spin and orbital moments and the elements' shares have a Gaussian smearing of 0.1 eV. The PAW data and the cutoff, of 561 eV, are the defaults of the DFT code."]}, "run_times": {"this_property": ["r²SCAN single point (12 atoms, 243 k-points, spin-polarised): 21 s on 8 vCPUs (Intel Xeon).", "NumPy and SciPy, dipolar sum over the spin density: 5 s on 8 vCPUs (Intel Xeon).", "r²SCAN single point with force-theorem magnetic anisotropy, continued from the converged state (12 atoms, 243 k-points, 1,944-point k-mesh for the non-self-consistent bands, spin-polarised): 3.2 min on 8 vCPUs (Intel Xeon).", "Together these used 29 vCPU-minutes."]}}